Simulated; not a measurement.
{"material": "amorphous SiO₂/largely crystalline HfO₂ with an oxide layer of Sr", "family": "dipole layers between amorphous silica and largely crystalline hafnia", "design": {"dopant": "Sr", "codopant": null, "share": 50}, "added_cations_1e14_per_cm2": {"Sr": 7.26}, "method": "Learned potentials made this structure. NEP89 quenched the two films, and PET-MAD relaxed them, and then, with every mass set to 25 u, melted the middle of the stack at 5000 K, held it at 3200 K for 4.5 ps, cooled it to 1400 K in 9 ps and then to 100 K, and relaxed it. r²SCAN at 500 eV (PAW, Γ point, dipole correction) then relaxed it for up to 12 steps, towards 0.12 eV/Å. Atoms tagged 0 stayed where the potentials put them, and those tagged 2 moved as one body. The undoped stacks' and crystalline oxides' values were calculated beforehand in the DFT code, with the same PAW files. A threshold shift is the vacuum step of a blank, which is the same stack with a layer of HfO₂, less this stack's.", "check_against_measurements": "This method missed its check: for six elements, differences between mean shifts were 0.32 V off, where 0.25 was allowed and predicting no change gives 0.44. That supports a large change's direction, and not its size. The other quantities are unchecked. Measured with Sr alone, in other stacks: the most negative of five caps of unknown dose (Kirsch et al., Applied Physics Letters, 2008), whose shifts were 0.25 to 0.6 V in size (Sivasubramani et al., VLSI Symposium 2007).", "limits": "There is no silicon channel, gate metal or fixed charge, and the layer was put at the interface by hand. The potentials have no explicit long-range electrostatics. PET-MAD's energies favour large dipoles more than r²SCAN's do, so it probably exaggerates differences between layers. The slab's free faces can set its gap. The melt's height is fixed by an assumed volume for each oxide, which the added thickness mostly repeats.", "note": "This is one small glass. Its step scatters from glass to glass by 0.6 to 1.2 V, depending on the layer, so only the mean of many is a prediction. A state's shares are as the DFT code divides it among the atoms, and another division would give other shares.", "zero_of_the_shifts": "The blank only adds HfO₂ to HfO₂, which should shift nothing, yet its vacuum step lies 0.26 ± 0.05 V from that of the stack with no layer, for an unknown cause. So the zero of these shifts is unsure by about that much, and those from the blank were mostly more negative than the measured ones.", "threshold_shift_of_all_cells_V": {"mean": -1.185, "standard_error": 0.085, "cells": 127, "mean_from_the_stack_with_no_layer": -0.909}, "r2SCAN": {"vacuum_step_hafnia_less_silica_eV": 0.364, "slab_gap_eV": 3.807, "highest_filled_state_shares": {"O": 0.95, "Si": 0.0, "Hf": 0.04, "Sr": 0.0}, "lowest_empty_state_shares": {"O": 0.65, "Si": 0.23, "Hf": 0.01, "Sr": 0.11}, "threshold_shift_V": -1.781, "largest_force_left_eV_per_angstrom": 0.103, "dopants": {"Sr": {"effective_coordination_number": 4.65, "oxygen_bond_angstrom": 2.471, "share_of_its_oxygens_on_Si": 0.54, "share_of_its_oxygens_on_Hf": 0.5}}, "Si_O_Si_bridges": 44, "oxygens_on_one_Si": 9, "O_O_bonds": 0}, "structure_from_the_learned_potentials": {"cell_angstrom": [10.5, 10.5, 29.0], "elements": "O O O O O O Si O O O O O Si Si O O Si O O Si O O Si Si O O O Si O Si Si O O O O O Si O O O Si O O Si Si Si O Si Si Si Si Si O O Si Si O O O O O Si O O Si O O O O O O O Hf O Hf Hf O Hf Hf Hf O Hf O O O O O O O Hf Hf O Hf Hf O O O O Hf O O O Hf O O O O Hf O O O O O Hf O O O Hf Hf Hf O Hf O O O Hf Hf O O O O O O O O O O Hf Hf O O O Hf O O O Sr Sr O Sr O O Sr Sr O Sr Sr Sr O O", "tags": "1101110100001111010000111111010101100110101000101111100111111001100000012111212122221221212121112122112121121112211121111222212211221222212111221111111111111111", "positions_angstrom": [[9.59, 3.341, 11.318], [2.223, 10.179, 13.332], [5.738, 10.232, 6.323], [3.349, 5.464, 13.336], [1.833, 4.251, 19.849], [4.92, 1.562, 10.283], [6.43, 6.566, 7.551], [1.664, 5.582, 11.432], [1.25, 0.537, 7.436], [0.655, 1.933, 5.315], [3.642, 8.702, 6.761], [6.142, 5.999, 9.073], [4.781, 5.638, 14.039], [4.864, 6.419, 10.055], [10.058, 1.296, 9.094], [5.937, 2.109, 13.94], [0.728, 7.141, 7.952], [2.251, 1.931, 9.457], [9.621, 7.134, 5.405], [8.644, 1.46, 8.29], [10.139, 5.967, 7.709], [3.02, 0.403, 5.643], [2.957, 4.557, 11.946], [9.816, 0.373, 12.027], [5.28, 7.196, 13.912], [8.463, 0.971, 11.292], [10.133, 7.288, 11.867], [3.194, 4.686, 16.276], [0.461, 9.756, 5.21], [6.098, 7.897, 12.644], [0.999, 1.764, 8.472], [4.047, 5.221, 10.742], [2.16, 6.698, 7.3], [0.88, 7.315, 9.541], [6.918, 3.135, 11.677], [4.944, 6.432, 6.836], [1.363, 0.512, 5.819], [7.845, 2.462, 9.311], [9.138, 9.663, 12.896], [7.773, 0.113, 8.064], [3.589, 0.996, 9.674], [8.379, 9.39, 5.893], [10.243, 3.945, 13.893], [7.14, 9.61, 6.95], [4.124, 10.233, 6.7], [3.674, 7.267, 7.472], [4.157, 3.307, 12.341], [10.28, 2.947, 6.3], [1.086, 7.033, 11.12], [9.166, 7.982, 12.956], [2.047, 9.763, 11.801], [8.211, 2.588, 10.901], [2.653, 3.432, 15.512], [0.056, 8.493, 7.356], [9.87, 8.713, 5.904], [5.709, 3.212, 12.776], [0.552, 10.254, 11.216], [2.096, 8.141, 11.715], [5.986, 4.678, 13.561], [9.622, 7.817, 14.466], [10.379, 1.54, 13.014], [9.252, 5.818, 6.353], [8.962, 2.128, 6.838], [5.491, 7.424, 11.202], [0.172, 3.167, 12.584], [9.746, 4.379, 5.709], [3.961, 7.389, 9.067], [6.796, 8.162, 7.614], [7.65, 5.815, 6.758], [4.055, 0.388, 8.194], [0.745, 3.134, 7.616], [3.117, 10.269, 10.672], [5.207, 6.698, 22.26], [8.718, 4.2, 19.714], [5.209, 0.366, 18.142], [8.66, 5.616, 18.257], [5.206, 2.814, 23.733], [7.027, 8.394, 19.605], [3.456, 4.11, 23.363], [1.729, 0.442, 18.266], [1.707, 2.815, 23.735], [6.958, 9.361, 23.361], [10.457, 0.331, 21.975], [6.956, 2.86, 21.779], [7.046, 9.727, 17.951], [5.209, 8.066, 23.731], [5.206, 0.006, 23.785], [5.24, 1.693, 20.095], [3.455, 2.859, 21.778], [1.655, 5.764, 18.485], [3.457, 9.361, 23.361], [8.735, 9.53, 19.81], [6.954, 4.11, 23.363], [0.012, 3.12, 19.67], [5.217, 9.472, 19.706], [3.517, 1.668, 18.156], [3.457, 0.332, 21.971], [6.838, 1.792, 17.99], [8.705, 6.696, 22.261], [10.46, 8.111, 21.774], [1.653, 9.478, 19.808], [8.621, 1.703, 20.027], [10.457, 9.358, 23.362], [1.75, 1.715, 20.098], [3.458, 5.583, 21.974], [1.698, 6.982, 20.1], [5.127, 4.242, 19.993], [1.706, 6.696, 22.259], [10.493, 1.742, 18.237], [6.894, 6.938, 18.151], [10.445, 6.927, 18.093], [8.707, 8.065, 23.732], [8.706, 0.007, 23.79], [6.918, 3.01, 19.647], [3.591, 6.979, 18.225], [5.246, 6.989, 20.19], [10.458, 2.858, 21.781], [8.699, 0.482, 18.218], [10.399, 8.383, 19.583], [3.487, 2.978, 19.675], [8.814, 0.958, 16.148], [5.208, 1.447, 22.26], [3.458, 8.11, 21.776], [1.706, 5.256, 23.786], [5.206, 5.256, 23.788], [5.255, 5.722, 18.657], [1.706, 1.446, 22.262], [8.708, 2.816, 23.736], [6.763, 4.434, 18.109], [3.598, 4.436, 17.866], [8.703, 5.256, 23.789], [6.955, 5.582, 21.973], [0.163, 4.412, 18.016], [6.96, 8.111, 21.775], [1.706, 8.065, 23.73], [6.959, 0.334, 21.973], [1.708, 0.006, 23.788], [3.436, 8.417, 19.685], [10.456, 4.11, 23.365], [3.369, 9.608, 17.991], [8.702, 6.989, 20.065], [10.409, 9.704, 17.884], [8.709, 1.448, 22.264], [10.454, 5.583, 21.975], [1.701, 0.698, 16.264], [2.114, 5.904, 16.374], [7.038, 3.42, 15.948], [3.908, 8.302, 16.097], [5.04, 10.492, 16.128], [0.234, 2.727, 16.057], [8.677, 5.025, 16.373], [1.752, 3.33, 12.204], [6.983, 0.044, 14.785], [0.07, 9.927, 15.255], [5.998, 9.47, 12.787], [0.014, 5.854, 15.205], [3.454, 1.364, 14.572], [6.23, 10.234, 10.486], [7.66, 7.438, 12.689], [4.6, 5.394, 15.668]]}, "structure_after_r2SCAN": {"cell_angstrom": [10.5, 10.5, 29.0], "elements": "O O O O O O Si O O O O O Si Si O O Si O O Si O O Si Si O O O Si O Si Si O O O O O Si O O O Si O O Si Si Si O Si Si Si Si Si O O Si Si O O O O O Si O O Si O O O O O O O Hf O Hf Hf O Hf Hf Hf O Hf O O O O O O O Hf Hf O Hf Hf O O O O Hf O O O Hf O O O O Hf O O O O O Hf O O O Hf Hf Hf O Hf O O O Hf Hf O O O O O O O O O O Hf Hf O O O Hf O O O Sr Sr O Sr O O Sr Sr O Sr Sr Sr O O", "tags": "1101110100001111010000111111010101100110101000101111100111111001100000012111212122221221212121112122112121121112211121111222212211221222212111221111111111111111", "positions_angstrom": [[9.766, 3.432, 11.108], [2.416, 10.129, 13.334], [5.738, 10.232, 6.323], [3.53, 5.626, 13.208], [1.896, 4.608, 19.621], [4.948, 1.8, 10.131], [6.43, 6.566, 7.551], [1.747, 5.653, 11.426], [1.25, 0.537, 7.436], [0.655, 1.933, 5.315], [3.642, 8.702, 6.761], [6.142, 5.999, 9.073], [4.954, 5.796, 13.931], [4.89, 6.457, 10.045], [10.061, 1.264, 9.073], [6.12, 2.242, 13.82], [0.728, 7.141, 7.952], [2.243, 1.94, 9.448], [9.621, 7.134, 5.405], [8.644, 1.46, 8.29], [10.139, 5.967, 7.709], [3.02, 0.403, 5.643], [3.086, 4.641, 11.898], [9.981, 0.492, 11.958], [5.447, 7.35, 13.852], [8.607, 1.098, 11.258], [10.311, 7.382, 11.997], [3.246, 4.948, 16.029], [0.461, 9.756, 5.21], [6.174, 8.039, 12.539], [0.999, 1.764, 8.472], [4.092, 5.215, 10.644], [2.16, 6.698, 7.3], [0.843, 7.333, 9.542], [7.066, 3.271, 11.578], [4.944, 6.432, 6.836], [1.363, 0.512, 5.819], [7.871, 2.496, 9.268], [9.29, 9.798, 12.811], [7.773, 0.113, 8.064], [3.64, 1.1, 9.639], [8.379, 9.39, 5.893], [10.318, 4.125, 13.647], [7.14, 9.61, 6.95], [4.124, 10.233, 6.7], [3.674, 7.267, 7.472], [4.296, 3.404, 12.328], [10.28, 2.947, 6.3], [1.178, 7.1, 11.112], [9.205, 8.136, 12.915], [2.214, 9.811, 11.781], [8.35, 2.696, 10.826], [2.654, 3.7, 15.286], [0.056, 8.493, 7.356], [9.87, 8.713, 5.904], [5.868, 3.355, 12.693], [0.732, 10.338, 11.183], [2.258, 8.205, 11.57], [6.154, 4.851, 13.392], [9.433, 7.988, 14.475], [10.561, 1.685, 12.89], [9.252, 5.818, 6.353], [8.962, 2.128, 6.838], [5.482, 7.484, 11.171], [0.317, 3.297, 12.41], [9.746, 4.379, 5.709], [3.961, 7.389, 9.067], [6.796, 8.162, 7.614], [7.65, 5.815, 6.758], [4.055, 0.388, 8.194], [0.745, 3.134, 7.616], [3.314, 10.4, 10.722], [5.295, 7.037, 21.962], [8.826, 4.532, 19.376], [5.264, 0.688, 17.926], [8.731, 5.944, 17.932], [5.294, 3.153, 23.436], [7.106, 8.7, 19.308], [3.544, 4.449, 23.066], [1.811, 0.754, 18.063], [1.795, 3.153, 23.438], [7.046, 9.7, 23.063], [10.545, 0.67, 21.677], [7.044, 3.199, 21.481], [7.123, 10.039, 17.645], [5.297, 8.405, 23.433], [5.294, 0.345, 23.488], [5.315, 2.032, 19.792], [3.542, 3.198, 21.481], [1.751, 6.076, 18.194], [3.544, 9.699, 23.063], [8.8, 9.85, 19.552], [7.042, 4.449, 23.065], [0.114, 3.465, 19.376], [5.315, 9.792, 19.449], [3.583, 2.01, 17.874], [3.544, 0.671, 21.674], [6.938, 2.096, 17.74], [8.792, 7.035, 21.963], [10.548, 8.449, 21.477], [1.732, 9.8, 19.56], [8.696, 2.045, 19.757], [10.545, 9.697, 23.064], [1.838, 2.058, 19.807], [3.546, 5.922, 21.676], [1.788, 7.31, 19.796], [5.205, 4.589, 19.665], [1.794, 7.035, 21.961], [10.567, 2.038, 17.984], [7.001, 7.252, 17.837], [10.54, 7.233, 17.784], [8.795, 8.404, 23.434], [8.794, 0.346, 23.492], [6.994, 3.363, 19.362], [3.669, 7.323, 17.89], [5.335, 7.305, 19.862], [10.545, 3.197, 21.483], [8.765, 0.805, 18.026], [10.48, 8.678, 19.312], [3.558, 3.335, 19.392], [8.897, 1.223, 15.926], [5.296, 1.786, 21.963], [3.546, 8.448, 21.479], [1.794, 5.595, 23.488], [5.294, 5.595, 23.49], [5.332, 6.059, 18.308], [1.794, 1.785, 21.965], [8.796, 3.154, 23.438], [6.85, 4.753, 17.806], [3.572, 4.754, 17.637], [8.791, 5.595, 23.492], [7.043, 5.921, 21.676], [0.334, 4.688, 17.678], [7.048, 8.45, 21.478], [1.794, 8.403, 23.432], [7.047, 0.673, 21.675], [1.795, 0.344, 23.491], [3.527, 8.711, 19.4], [10.543, 4.449, 23.067], [3.453, 9.957, 17.781], [8.793, 7.31, 19.762], [10.485, 10.002, 17.668], [8.796, 1.786, 21.966], [10.542, 5.921, 21.678], [1.792, 0.86, 16.015], [2.252, 6.238, 16.03], [7.21, 3.597, 15.724], [3.614, 8.86, 15.702], [5.035, 10.824, 15.904], [0.319, 2.924, 15.794], [8.809, 5.254, 16.09], [1.914, 3.394, 12.087], [7.047, 0.102, 14.811], [0.047, 10.062, 15.238], [6.058, 9.61, 12.7], [0.132, 6.056, 14.908], [3.53, 1.649, 14.366], [6.3, 10.52, 10.532], [7.749, 7.631, 12.41], [4.764, 5.457, 15.523]]}, "run_times": ["melt and quench of 2 cells with the learned potential PET-MAD, 64 runs (160 atoms): 2,060 to 5,392 s each on 4 vCPUs (AMD EPYC, Intel Xeon).", "r²SCAN relaxation, 127 runs (160 atoms): 83 to 706 s each on 16 vCPUs (AMD EPYC, Intel Xeon).", "HSE06 single point, 4 runs (160 atoms): 406 to 810 s each on 16 vCPUs (AMD EPYC, Intel Xeon)."]}